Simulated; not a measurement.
{"formula": "Ba2Ag4Bi3Sb", "space_group": "P-4m2", "property": "Bader charges", "method": {"name": "r²SCAN+rVV10, with Bader's analysis of the density", "program": "our DFT code", "known_error": "In our tests on over 100 crystals, our DFT code's and VASP's mean charges of an element differed by 0.01 e in the median, and by about 0.3 e at most, in perchlorates, where our DFT code's match a calculation with all the electrons."}, "notes": ["Sites are numbered by element in the order of the structure's list, and are given only where an element's atoms differ by 0.05 e or more.", "A Bader charge is not an oxidation state: in a salt it's usually smaller, and in an alloy it also counts how the atoms share the space.", "Our own script averages the atoms' charges, and gives any maximum of the density on a bond between two like atoms of a non-metal or metalloid to those atoms.", "Electrons between the atoms, as in an electride, count as an atom's unless the density has a maximum there.", "The values leave out spin–orbit coupling."], "structure": {"cell": {"a": 4.89, "c": 11.841}, "sites": [["Ba", "2g", 0, 0.5, 0.2427], ["Ag", "1a", 0, 0, 0], ["Ag", "1b", 0.5, 0.5, 0], ["Ag", "2g", 0, 0.5, 0.6313], ["Bi", "1c", 0.5, 0.5, 0.5], ["Bi", "2g", 0, 0.5, 0.8672], ["Sb", "1d", 0, 0, 0.5]], "relaxed_in": "r²SCAN+rVV10", "starting_structure": "a calculated one from the Alexandria database"}, "values": {"mean_charges_e": {"Ba": 1.32, "Ag": -0.26, "Bi": -0.41, "Sb": -0.36}, "charges_of_unlike_sites_e": {"Ag1": -0.19, "Ag2": -0.19, "Ag3": -0.33, "Bi1": -0.14, "Bi2": -0.55}, "mean_basin_volumes_Å3": {"Ba": 28.8, "Ag": 23.6, "Bi": 33.1, "Sb": 31.8}}, "ground_state": {"method": "r²SCAN+rVV10", "program": "our DFT code", "energy_above_hull_meV_per_atom": 42, "magnetic_order": "none"}, "run_times": {"this_property": ["Our DFT code, r²SCAN+rVV10 single point with Bader charges (10 atoms, 294 k-points): 50 s on 4 vCPUs (AMD EPYC)."]}}